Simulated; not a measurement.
{"formula": "Ba5Ag2Bi", "space_group": "I4/mcm", "property": "orbital make-up of the electronic states", "method": {"name": "r²SCAN, with Löwdin's projections of the states", "program": "our DFT code", "known_error": "In our tests on 61 crystals, our DFT code and VASP agreed within 0.05 eV on a centre and 1 point on a share nine times in ten, but another choice of orbitals often changes a share by 10 to 60% of itself, and typically moves a centre by 0.1 eV, or by 0.3 for an early metal's d and 0.7 for a metal's p."}, "notes": ["Our DFT code projects the states on free atoms' orbitals, made orthogonal by Löwdin's method, and our own script averages over energy, so counts and shares are approximate.", "The values leave out spin–orbit coupling.", "The remaining notes are on the crystal's structure and ground state.", "r²SCAN can give a metal moments that are too large, or that the real one lacks, and can choose the wrong order."], "caution": "Some of these results are doubtful; see the notes after them.", "values": {"filled_shells": null, "shares_at_the_fermi_level_percent": null}, "structure": {"cell": {"a": 9.136, "c": 15.831}, "sites": [["Ba", "4c", 0, 0, 0], ["Ba", "16l", 0.166, 0.666, 0.1444], ["Ag", "8h", 0.3801, 0.8801, 0], ["Bi", "4a", 0, 0, 0.25]], "relaxed_in": "r²SCAN", "starting_structure": "a calculated one from the Alexandria database"}, "ground_state": {"method": "r²SCAN", "program": "our DFT code", "energy_above_hull_meV_per_atom": 24, "magnetic_order": "ferromagnetic", "kind_of_order_is_decided_in_this_method": false}, "notes_on_the_results": {"notes": ["A run for this analysis departs from the ground state's: a moment differs by 0.50 μB. So one of the two isn't converged, or they are in different states. For that reason its figures, which follow, don't count as the crystal's values. Filled states per atom, of the shells that this analysis covers, with their centre, and in brackets their mean energies around the 10% and the 90% mark: Ba 5p, 6.0 electrons at −14.59 eV (−14.95 to −14.37); Ag 4d, 9.9 electrons at −4.88 eV (−5.13 to −4.61); Bi 6s, 1.9 electrons at −10.48 eV (−10.55 to −9.96); Bi 6p, 4.9 electrons at −2.06 eV (−2.53 to −1.24). Energies are from the Fermi level, and states are counted down to −12 eV, or −17 for Ba 5p, Bi 6s and Bi 6p. A shell may have gaps between its marks, and a little weight in a distant band can pull either one far out.", "A run for this analysis departs from the ground state's: a moment differs by 0.50 μB. So one of the two isn't converged, or they are in different states. For that reason its figures, which follow, don't count as the crystal's values. States at the Fermi level, per eV and per atom of each element: Ba 5d 0.648, Ag 4d 0.019, Bi 6s 0.008 and Bi 6p 0.142. So the states there are 75% Ba 5d, 1% Ag 4d, 3% Bi 6p and 21% in other orbitals. The d shell of Ba is wide enough to take in part of its neighbours' states, so its share can be too high. All the states, of both spins, per eV and atom: 0.543 at the Fermi level. Below it they average 0.772 over 0.3 eV and 0.414 over 1.5 eV, and above it 0.937 and 1.305. Within 1.5 eV of the Fermi level, and averaged over about 0.1 eV, that density is highest (1.97) at +1.20 eV. It is lowest (0.018) at −1.40 eV.", "The remaining notes are on the crystal's structure and ground state.", "The magnetic order is undecided, since a rougher run with opposed spins, which are slight within the atomic spheres, ended near or below parallel spins and wasn't followed up.", "A distortion to a lower symmetry strains the crystal by up to 0.7% and shifts atoms by up to 0.02 Å, which is averaged out in the structure that is given."]}, "run_times": {"this_property": ["Our DFT code, r²SCAN single point with density of states, 4 runs (16 atoms, 9×9×9 k-mesh for the density of states, spin-polarised): from 3.3 min (5×5×5 k-mesh) to 6.0 min (7×7×7 k-mesh) on 16 vCPUs (AMD EPYC), summing to 20 min.", "Of these, the runs added for the analysis of the shells (methods run: r²SCAN) used 2.4 vCPU-hours.", "Of these, the runs added for the analysis of the Fermi level (methods run: r²SCAN) used 2.8 vCPU-hours.", "A calculation may also rest on runs that weren't added for it."]}}